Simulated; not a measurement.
{"formula": "Na2CaCdSb2", "space_group": "Pmc2_1", "property": "Bader charges", "method": {"name": "r²SCAN+rVV10, with Bader's analysis of the density", "program": "our DFT code", "known_error": "In our tests on over 100 crystals, our DFT code's and VASP's mean charges of an element differed by 0.01 e in the median, and by about 0.3 e at most, in perchlorates, where our DFT code's match a calculation with all the electrons."}, "notes": ["Sites are numbered by element in the order of the structure's list, and are given only where an element's atoms differ by 0.05 e or more.", "A Bader charge is not an oxidation state: in a salt it's usually smaller, and in an alloy it also counts how the atoms share the space.", "Our own script averages the atoms' charges, and gives any maximum of the density on a bond between two like atoms of a non-metal or metalloid to those atoms.", "The values leave out spin–orbit coupling.", "The remaining notes are on the crystal's structure and ground state.", "Without spin–orbit coupling, a narrow gap in r²SCAN+rVV10 of a compound of Sb, Te, Hg or Tl can be too wide as well as too narrow.", "With spin–orbit coupling a gap in r²SCAN+rVV10 is usually too narrow, so it needn't be nearer the real one than the gap without."], "structure": {"cell": {"a": 4.657, "b": 9.086, "c": 7.797}, "sites": [["Na", "2a", 0, 0.1702, 0], ["Na", "2b", 0.5, 0.079, 0.3196], ["Ca", "2a", 0, 0.4423, 0.3729], ["Cd", "2b", 0.5, 0.3123, 0.7124], ["Sb", "2a", 0, 0.1558, 0.6022], ["Sb", "2b", 0.5, 0.3806, 0.088]], "relaxed_in": "r²SCAN+rVV10", "starting_structure": "a calculated one, made by putting other elements into a structure from the Materials Project or the Crystallography Open Database and relaxing it with the learned potential PET-OMat"}, "values": {"mean_charges_e": {"Na": 0.81, "Ca": 1.41, "Cd": 0.1, "Sb": -1.56}, "charges_of_unlike_sites_e": {"Sb1": -1.49, "Sb2": -1.64}, "mean_basin_volumes_Å3": {"Na": 10.7, "Ca": 15.6, "Cd": 25.7, "Sb": 51.1}}, "ground_state": {"method": "r²SCAN+rVV10", "program": "our DFT code", "energy_above_hull_meV_per_atom": 0, "magnetic_order": "none"}, "run_times": {"this_property": ["Our DFT code, r²SCAN+rVV10 single point with Bader charges (12 atoms, 112 k-points): 39 s on 4 vCPUs (AMD EPYC)."]}}